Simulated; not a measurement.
{"formula": "DyMnO3", "space_group": "P6_3cm", "property": "orbital make-up of the electronic states", "method": {"name": "r²SCAN+U (U = 1.7 eV on Mn), with Löwdin's projections of the states", "program": "our DFT code", "known_error": "In our tests on eleven compounds of Cr to Ni, VASP's U, which acts on other orbitals than our DFT code's, gave the d states 1 to 9 points more of the valence edge, in one made the lowest empty state another band's, and moved the d states' centre up by up to 0.4 eV and the anion's p down by up to 0.6 in the five where those were compared, while another choice of orbitals often changes a share by 10 to 60% of itself."}, "notes": ["Our DFT code projects the states on free atoms' orbitals, made orthogonal by Löwdin's method, and our own script averages over energy, so counts and shares are approximate.", "A shell's centre is the mean energy of the middle 80% of its filled states, over all its element's atoms, and its marks are the means around their 10% and 90% points. Its count includes its share of the bonds, so a formally empty shell has one too.", "What a shell has below the lowest energy that is counted, as in the 2s bands of N, O and F, is left out, so its count can be short.", "Energies are from the valence-band top, and states are counted down to −12 eV. A shell may have gaps between its marks, so its centre is a mean and needn't be a level. Weight in a distant band can pull a mark far out, and the centre too.", "The U lowers the filled states of the shell that it acts on and raises the empty ones, so these figures depend on its size.", "The shares of the highest filled and the lowest empty state are means over any states that are degenerate with them. Those within 0.3 eV can differ, since a flatter band nearby can outweigh that state.", "The rest of the states lies in shells that aren't named, such as most elements' outer s, or in no orbital, as between the atoms. Most metals' empty p shells aren't projected on, so their neighbours' counts and shares take in part of that weight.", "The d shell of Dy is wide enough to take in part of the neighbours' states, so its weight in the filled states can be too high.", "The remaining notes are on the crystal's structure and ground state.", "Dy is calculated as trivalent, with its 4f electrons held in the core, so their moment and levels are left out. Its PAW file is pslibrary's, regenerated with an added f projector that was set by agreement with VASP.", "In our tests on oxides, the gap in r²SCAN with a U missed measured ones by 0.5 eV on average, and was about as often too wide as too narrow.", "r²SCAN+U can choose the wrong magnetic order, or give one to a crystal that really has none."], "caution": "The crystal's structure or ground state is in some doubt; see the notes after the results.", "values": {"filled_shells": {"Dy 5d": {"electrons_per_atom": 1.2, "centre_eV": -3.26, "lower_mark_eV": -4.9, "upper_mark_eV": -1.3}, "Mn 3d": {"electrons_per_atom": 4.9, "centre_eV": -3.14, "lower_mark_eV": -4.9, "upper_mark_eV": -0.7}, "O 2p": {"electrons_per_atom": 5.0, "centre_eV": -2.67, "lower_mark_eV": -4.7, "upper_mark_eV": -0.9}}, "shares_within_0.3_eV_of_the_valence_band_top_percent": {"O 2p": 55, "Mn 3d": 41, "Dy 5d": 1, "the rest": 3}, "shares_within_0.3_eV_of_the_conduction_band_bottom_percent": {"Mn 3d": 53, "O 2p": 23, "Dy 5d": 3, "the rest": 20}, "shares_of_the_highest_filled_state_percent": {"O 2p": 50, "Mn 3d": 47, "Dy 5d": 1, "the rest": 3}, "shares_of_the_lowest_empty_state_percent": {"Mn 3d": 56, "O 2p": 18, "Dy 5d": 5, "the rest": 21}, "other_spins_edge_below_the_valence_band_top_eV": 0.45, "other_spins_edge_above_the_conduction_band_bottom_eV": 0.61, "top_and_bottom_have_opposite_spins": false}, "structure": {"cell": {"a": 6.133, "c": 11.438}, "sites": [["Dy", "2a", 0, 0, 0], ["Dy", "4b", "1/3", "2/3", 0.0454], ["Mn", "6c", 0.3337, 0, 0.276], ["O", "2a", 0, 0, 0.2995], ["O", "4b", "1/3", "2/3", 0.2559], ["O", "6c", 0.3058, 0, 0.1127], ["O", "6c", 0.3602, 0, 0.439]], "relaxed_in": "r²SCAN+U (U = 1.7 eV on Mn)", "starting_structure": "a calculated one from the Materials Project"}, "ground_state": {"method": "r²SCAN+U", "program": "our DFT code", "energy_above_hull_meV_per_atom": 0, "magnetic_order_without_4f_moments": "ferrimagnetic", "kind_of_order_is_decided_in_this_method": false}, "notes_on_the_results": {"notes": ["The remaining notes are on the crystal's structure and ground state.", "The magnetic order is undecided, since the lowest states are too close to rank with confidence.", "The gap depends on the order: in r²SCAN+U and on the same k-points, another state, with opposed spins and no net moment, has a gap that is 0.06 eV wider.", "The electrons with a U may settle in several states, and this is the lowest that a search found in this cell."]}, "run_times": {"this_property": ["Our DFT code, r²SCAN+U single point with density of states (30 atoms, 75 k-points, 605-point k-mesh for the density of states, spin-polarised): 3.6 min on 16 vCPUs (AMD EPYC)."]}}